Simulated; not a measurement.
{"formula": "C11H11ClN2O4", "space_group": "P2_1", "property": "relaxed structure and formation energy", "method": {"name": "r²SCAN+rVV10", "program": "dft", "known_error": "On molecular and organic crystals with hydrogen in our tests, none with a Hubbard U, it put 14 formation energies 0.1 eV per atom below their measured enthalpies, and made volumes 5% too small, on average. Its competing phases and elements may have used any of our builds. Put on one zero, their energies agreed within 0.13 meV per atom in nine of ten, but about one magnetic run in fifty ended in another state."}, "notes": ["The hull is built from a list of measured and predicted phases of these elements, in the same method. Most of those were relaxed by a learned potential and then loosely by DFT, which in a few left the potential's cell as it was.", "The formation energy leaves out zero-point energy, which matters with so much hydrogen, and in our tests those of compounds rich in N–H bonds lay 0.06 to 0.19 eV per atom below their measured enthalpies.", "The cohesive energy is relative to free atoms, and not to free molecules.", "An organic compound can lie far above the hull and still keep, since its bonds change only over high barriers.", "The groups are judged by their atoms' distances, and leave out bonds to metals.", "A label such as C1 counts that element's sites, in the structure's order.", "The formation energy is relative to graphite, H₂ molecules, O₂ molecules, N₂ molecules and Cl₂ molecules.", "Our list of phases has no other structure of this formula, so none was compared.", "In a crystal of molecules, the gap in r²SCAN+rVV10 was typically 35 to 45% narrower than by G₀W₀ in our tests."], "structure": {"cell": {"a": 9.061, "b": 4.678, "c": 12.879, "beta": 94.4}, "sites": [["C", "2a", 0.0409, 0, 0.118], ["C", "2a", 0.0978, 0.3342, 0.8568], ["C", "2a", 0.1507, 0.589, 0.5083], ["C", "2a", 0.1514, 0.5144, 0.7009], ["C", "2a", 0.1992, 0.5238, 0.4111], ["C", "2a", 0.2011, 0.4362, 0.5965], ["C", "2a", 0.2422, 0.5099, 0.8727], ["C", "2a", 0.3009, 0.3042, 0.4048], ["C", "2a", 0.2996, 0.2103, 0.5875], ["C", "2a", 0.3505, 0.1443, 0.4916], ["C", "2a", 0.3626, 0.3249, 0.9264], ["H", "2a", 0.073, 0.7627, 0.5154], ["H", "2a", 0.0733, 0.6947, 0.696], ["H", "2a", 0.1027, 0.1299, 0.8972], ["H", "2a", 0.1537, 0.6215, 0.1081], ["H", "2a", 0.1595, 0.6419, 0.3422], ["H", "2a", 0.226, 0.6987, 0.9204], ["H", "2a", 0.2552, 0.9401, 0.0925], ["H", "2a", 0.3346, 0.0812, 0.655], ["H", "2a", 0.4277, -0.0292, 0.4836], ["H", "2a", 0.4538, 0.2568, 0.7903], ["H", "2a", 0.4673, 0.56, 0.1025], ["O", "2a", 0.0405, 0.2634, 0.1141], ["O", "2a", 0.0882, 0.2739, 0.7474], ["O", "2a", 0.276, 0.5883, 0.7705], ["O", "2a", 0.3621, 0.2829, 0.0216], ["N", "2a", 0.16, 0.8386, 0.1067], ["N", "2a", 0.4585, 0.2063, 0.8665], ["Cl", "2a", 0.3709, 0.2279, 0.2861]], "relaxed_in": "r²SCAN+rVV10", "before_relaxation": {"source": "a measured one from the Crystallography Open Database", "space_group": "P2_1", "cell": {"a": 9.278, "b": 4.76, "c": 13.245, "beta": 93.15}, "sites": [["C", "2a", 0.0327, 0, 0.1223], ["C", "2a", 0.1005, 0.3382, 0.849], ["C", "2a", 0.1527, 0.596, 0.5133], ["C", "2a", 0.1632, 0.5218, 0.6998], ["C", "2a", 0.1949, 0.5334, 0.417], ["C", "2a", 0.2085, 0.4535, 0.5964], ["C", "2a", 0.2436, 0.5035, 0.8666], ["C", "2a", 0.2948, 0.3304, 0.4045], ["C", "2a", 0.3072, 0.2396, 0.5813], ["C", "2a", 0.3508, 0.1797, 0.4866], ["C", "2a", 0.356, 0.3283, 0.9236], ["H", "2a", 0.0852, 0.7375, 0.5216], ["H", "2a", 0.1002, 0.6872, 0.6976], ["H", "2a", 0.1064, 0.1586, 0.8852], ["H", "2a", 0.14, 0.6784, 0.101], ["H", "2a", 0.1549, 0.6302, 0.3613], ["H", "2a", 0.2264, 0.6769, 0.9039], ["H", "2a", 0.23, 0.9224, 0.097], ["H", "2a", 0.344, 0.1358, 0.6363], ["H", "2a", 0.4179, 0.0379, 0.4776], ["H", "2a", 0.451, 0.2144, 0.805], ["H", "2a", 0.484, 0.6154, 0.103], ["O", "2a", 0.0323, 0.2561, 0.1173], ["O", "2a", 0.0917, 0.2905, 0.7418], ["O", "2a", 0.2854, 0.5693, 0.7669], ["O", "2a", 0.3515, 0.3052, 0.0161], ["N", "2a", 0.1472, 0.8468, 0.1075], ["N", "2a", 0.4522, 0.203, 0.87], ["Cl", "2a", 0.3537, 0.2598, 0.2849]]}}, "values": {"formation_energy_eV_per_atom": -0.334, "energy_above_hull_meV_per_atom": 255, "cohesive_energy_eV_per_atom": 4.91, "band_gap_eV": 3.75, "gap_is_direct": false, "least_direct_gap_eV": 3.96, "density_g_per_cm3": 1.65, "volume_Å3_per_atom": 9.39, "magnetic_order": "none", "covalent_groups_of_non_metals_per_formula_unit": {"C11H11ClN2O4": 1}, "dimensions_of_bonding": 0, "is_polar": true, "nearest_neighbours_Å": {"H–N": 1.01, "C–H": 1.08, "C–O": 1.23, "C–C": 1.39, "C–Cl": 1.74}, "neighbours": {"C1 and C11": "1 O at 1.23 to 1.24 Å, 1 N at 1.33 Å (O–C–N 124°) and 1 C at 1.52 to 1.53 Å", "C2 and C7": "1 H at 1.09 Å, 1 O at 1.42 to 1.43 Å and 2 C at 1.52 to 1.55 Å", "C3, C5, C9 and C10": "1 H at 1.08 to 1.09 Å and 2 C at 1.39 Å (C–C–C 118 to 121°)", "C4": "1 H at 1.10 Å, 2 O at 1.42 and 1.43 Å and 1 C at 1.50 Å", "C6": "3 C (2 at 1.39 and 1 at 1.50 Å)", "C8": "2 C at 1.39 Å (122° apart) and 1 Cl at 1.74 Å", "H1, H2, H3, H5, H6, H8 and H9": "1 C at 1.08 to 1.10 Å", "H4 and H11": "1 N at 1.02 Å, facing 1 O at 1.88 to 1.97 Å (N–H···O 152 to 167°)", "H7": "1 N at 1.01 Å, facing 1 O at 2.12 Å (N–H···O 149°)", "H10": "1 N at 1.01 Å, facing 1 Cl at 2.93 Å (N–H···Cl 121°), with 1 O to the side at 2.24 Å (N–H···O 104°)", "O1 and O4": "1 C at 1.23 to 1.24 Å", "O2 and O3": "2 C at 1.42 to 1.43 Å (105 to 108° apart)", "N1 and N2": "2 H at 1.01 to 1.02 Å (121° apart) and 1 C at 1.33 Å", "Cl": "1 C at 1.74 Å"}, "lowest_mixture_of_other_formulas": [{"formula": "NH4HCO3", "space_group": "Pccn", "share_of_atoms": 0.345, "formation_energy_eV_per_atom": -0.965, "structure_is_from": "the Materials Project"}, {"formula": "C", "share_of_atoms": 0.345}, {"formula": "NH4Cl", "space_group": "P-43m", "share_of_atoms": 0.207, "formation_energy_eV_per_atom": -0.706, "structure_is_from": "the Materials Project"}, {"formula": "H2O", "space_group": "R-3", "share_of_atoms": 0.103, "formation_energy_eV_per_atom": -1.067, "structure_is_from": "the Materials Project"}], "energy_above_that_mixture_meV_per_atom": 255}, "measured": ["Measured at an unlisted temperature: a = 9.278 Å, b = 4.760 Å, c = 13.245 Å and β = 93.15° (Wang et al., Acta Crystallographica E, 2009; COD 2222617). The relaxed volume is 6.8% smaller. In the measured cell, the relaxed fractional coordinates put every atom but H within 0.19 Å of its measured place, and every H within 0.35 Å. A measured place of H is often rough, above all where it was found with X-rays, which hardly see H and put it too near the atom that it is bonded to."], "notes_on_the_results": {"notes": ["DFT reaches this structure both by itself and after a learned potential has taken the relaxation's first steps. No distortion of lower symmetry was looked for, except any that an order of spins or orbitals brings, so the crystal may be unstable against one.", "Its volume ends 7% smaller than in the measured structure from which it began. The calculation leaves out thermal and zero-point expansion.", "The strongest bonds, judged by their lengths, form separate C₁₁H₁₁O₄N₂Cl groups, and the shortest contact between those is H–O at 1.88 Å. Between atoms other than H it is O–N at 2.88 Å.", "No moments survive from a start with parallel spins.", "The band gap is indirect, from the zone-boundary point k = (0, 0.5, 0.5) to the zone-boundary point k = (0, 0, 0.5). The least direct gap lies at a point near k = (0, 0.43, 0.5). Here k is in the reciprocal axes of the conventional cell."]}, "run_times": {"relaxation_and_ground_state": ["The learned potential PET-MAD, first guess at the structure, which DFT may not use (58 atoms): 32 s on 4 vCPUs (Intel Xeon).", "r²SCAN+rVV10 single point, 2 runs (58 atoms, 16 k-points, spin-polarised): 28 to 35 s each on 16 vCPUs (Intel Xeon).", "r²SCAN+rVV10 relaxation, 4 runs (58 atoms): from 12 s (12 k-points, 5 steps) to 34 s (16 k-points, 14 steps) on 16 vCPUs (AMD EPYC), summing to 98 s.", "r²SCAN+rVV10 single point with band energies, 2 runs (58 atoms, 24 k-points): 23 s (bands at 55 k-points) and 24 s (bands at 29 k-points) on 16 vCPUs (AMD EPYC).", "Together these used 58 vCPU-minutes."]}}